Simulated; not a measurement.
{"formula": "FeGa", "space_group": "R-3m", "property": "optical response and colour of a metal", "method": {"name": "r²SCAN", "program": "dft", "known_error": "In our tests on 21 metals, its reflectance near 633 nm missed the measured one by 4 percentage points in the median, but by 19 to 28 in copper, TiN and AuAl₂, and in an earlier test by 38 in VN."}, "notes": ["The spectrum is that of independent particles, without local fields or spin–orbit coupling. The free electrons' damping isn't calculated, but taken as 0.1 eV. The transitions between bands are smeared by 0.1 eV, and their lifetimes, which would smooth peaks and dips, are left out.", "A reflectance is a flat surface's at normal incidence, and the colour is that of its mirror reflection in daylight. They and ε are means over polarisations. The film is free-standing and has that mean ε, and the sunlight is AM1.5G. The sphere is far smaller than the wavelength, and a value for a range is a mean over photon energy.", "These are the figures of the magnetic order that is given, and can change much with that order. The plasma energy and colour can be far off if the moments are false.", "The lowest plasmon is taken as the first energy at which ε₁ rises through zero with an ε₂ under 2, or under 5 if that zero is sharp. The strongest peak of energy loss can lie far higher. Over 8 eV ε₁ often grazes zero, so the plasmon can be many eV wide, and another zero could have counted. Its energy hasn't been tested against measurement.", "The remaining notes are on the crystal's structure and ground state.", "r²SCAN puts the magnetic metals Cr, Fe and Co too low in energy beside many of their compounds, so one that has been made can seem unstable, most of all where that element is among its competing phases.", "r²SCAN can give a metal moments that are too large, or that the real one lacks, and can choose the wrong order."], "values": {"unscreened_plasma_energy_of_free_electrons_eV": 3.56, "polarisation_of_plasmon_and_onset": "none, as they are those of the mean ε", "lowest_plasmon_eV": 17.51, "interband_onset_eV": null, "reflectance_percent": {"450 nm": 52, "550 nm": 60, "633 nm": 62, "650 nm": 62}, "permittivity_at_633_nm": {"ε1": -5.7, "ε2": 27}, "interband_ε2": {"0.5 eV": 43, "0.75 eV": 44, "1 eV": 46, "1.25 eV": 46, "1.5 eV": 38, "2 eV": 25, "3 eV": 13, "5 eV": 13}, "plasmonic_quality_−ε1/ε2_at_633_nm": 0.21, "colour_CIELAB": {"L*": 82, "a*": 0, "b*": 7, "C*": 7}, "sunlight_absorbed_by_an_opaque_piece_percent": 39, "daylight_through_a_10_nm_film_percent": 20, "width_of_hyperbolic_range_eV": 0.0, "absorption_of_a_small_sphere_in_water_um2_per_um3": {"400 to 700 nm": 15, "700 to 1350 nm": 3.6}, "mean_interband_ε2_from_800_to_2500_nm": 44}, "structure": {"cell": {"a": 12.464, "c": 7.7}, "sites": [["Fe", "3a", 0, 0, 0], ["Fe", "18h", 0.0731, 0.9269, 0.251], ["Fe", "18h", 0.1153, 0.8847, 0.5819], ["Ga", "3b", 0, 0, 0.5], ["Ga", "18f", 0.3873, 0, 0], ["Ga", "18h", 0.1163, 0.8837, 0.9256]], "relaxed_in": "r²SCAN", "starting_structure": "a measured one from the Crystallography Open Database"}, "ground_state": {"method": "r²SCAN", "program": "dft", "energy_above_hull_meV_per_atom": 11, "magnetic_order": "ferromagnetic"}, "notes_on_the_results": {"notes": ["The free electrons' plasma energy is 3.56 eV (3.5 across c and 3.6 along c). The mean ε₁ first rises through zero at 0.60 eV, but with an ε₂ of 48 that is too damped to count as a plasmon. The lowest zero that is sharp, or has little loss, is the plasmon at 17.51 eV.", "The mean ε₂ of the transitions between bands is already over 1 at 0.3 eV, the lowest energy that is looked at, so no onset is given. A clear window, in which it stays under 1 just above the plasmon, is looked for only where the plasmon lies under 5 eV.", "At 633 nm, depending on the polarisation, it reflects 63% across c and 60% along c, a contrast of 3 points.", "The absorption of a small sphere of it in water has no strong, clear peak between 0.5 and 5 eV, but rises to 39 μm² per μm³ by 5 eV. The sphere's plasmon needs ε₁ near −3.5 and a small ε₂.", "From 1.27 eV to 1.43 eV, ε₁ is negative for one polarisation and positive for another. But to count as hyperbolic it has to be larger in size than ε₂ in both, and no such range is 0.05 eV wide. Within that stretch it comes nearest at 1.31 eV, where ε is 2.3 + 43i across c and −2.7 + 47i along c."]}, "run_times": {"this_property": ["r²SCAN single point with independent-particle optics (26 atoms, 256 k-points, 173 empty bands, spin-polarised): 2.5 h on 16 vCPUs (AMD EPYC)."]}}